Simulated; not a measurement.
{"formula": "NbRh", "space_group": "P4/mmm", "property": "surface energy and work function", "of": {"face": "(0 0 1)", "termination": "half a plane of Rh, with Nb at 1.93 Å beneath it as cut"}, "method": {"name": "r²SCAN on a slab", "program": "dft", "known_error": "In our r²SCAN tests, work functions were 0.2 eV too low on average and up to 0.7 (37 faces of 16 crystals), and five elements' mean surface energies within 21% of measurement; compounds' are untested."}, "notes": ["The surface stress is rough: in our test on one face of a metal, it went from 0.8 to 1.9 N/m with the mesh and the thickness.", "The cut leaves half of one plane on each side, and a face that ends in a whole plane can have very different values.", "The cut breaks 49.3 Nb–Rh (2.79 Å) and 12.3 Rh–Rh (2.85 Å) bonds per nm², for the two new faces together.", "The slab is bare and stoichiometric. A learned potential (PET-OMat) chose its cut and starting positions, from which r²SCAN relaxed it. A reconstruction may have been missed, and no other thickness was tried."], "caution": "Some of these results are doubtful; see the notes after them.", "structure": {"cell": {"a": 2.849, "c": 3.851}, "sites": [["Nb", "1a", 0, 0, 0], ["Rh", "1d", 0.5, 0.5, 0.5]], "relaxed_in": "r²SCAN", "starting_structure": "a measured one from the Crystallography Open Database", "slab": {"atoms": 16, "thickness_A": 15.4, "surface_cell": {"a": 2.85, "b": 5.7, "gamma": 90.0}}}, "values": {"surface_energy_J_per_m2": 2.7, "work_function_eV": 4.26, "tensile_surface_stress_averaged_over_directions_N_per_m": 1.8, "outer_atoms_move_out_from_slab_middle_A": {"Rh": -0.2}}, "ground_state": {"method": "r²SCAN", "program": "dft", "energy_above_hull_meV_per_atom": 0, "magnetic_order": "none"}, "notes_on_the_results": {"notes": ["The final run, on a finer mesh than the relaxation's, leaves forces of up to 0.11 eV/Å, so the moves are rough.", "Another cut of this face gives 2.79 J/m², as the mean of its two sides."]}, "run_times": {"this_property": ["The learned potential PET-OMat, first guess at the structure, which DFT may not use (2 atoms): 10 s on 4 vCPUs (AMD EPYC).", "The learned potential PET-OMat, screening and relaxations of candidate slabs, 3 runs (at most 112 atoms): from 16 s (1 face) to 63 s (12 faces) on 16 vCPUs (AMD EPYC), summing to 97 s.", "r²SCAN relaxation in a fixed cell, 4 runs (cell with vacuum, 4 steps): from 37 s (14 atoms, 104 k-points) to 64 s (10 atoms, 130 k-points) on 16 vCPUs (AMD EPYC), summing to 3.4 min.", "r²SCAN relaxation in a fixed cell (8 atoms, 169 k-points, cell with vacuum, 5 steps): 1.9 min on 4 vCPUs (Intel Xeon).", "r²SCAN single point, 3 runs (cell with vacuum): from 20 s (16 atoms, 190 k-points) to 30 s (20 atoms, 152 k-points) on 16 vCPUs (AMD EPYC), summing to 71 s.", "r²SCAN single point, 7 runs: from 11 s (2 atoms, 6,137 k-points) to 88 s (10 atoms, 285 k-points, cell with vacuum) on 4 vCPUs, summing to 4.0 min.", "Together these used 2.1 vCPU-hours.", "These runs were for 5 cuts of its faces together."]}}